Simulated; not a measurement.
{"formula": "SrZnAl", "space_group": "Cmce", "property": "relaxed structure and formation energy", "method": {"name": "r²SCAN", "program": "dft", "known_error": "On alloys and other crystals with few anions or none in our tests, it missed measured formation enthalpies by 0.05 eV per atom and volumes by 1.5% on average. Its competing phases and elements may have used any of our builds. Put on one zero, their energies agreed within 0.13 meV per atom in nine of ten, but about one magnetic run in fifty ended in another state."}, "notes": ["A learned potential took the relaxation's first steps, and DFT finished it. No distortion of lower symmetry was looked for, except any that an order of spins or orbitals brings, so the crystal may be unstable against one.", "The hull is built from a list of measured and predicted phases of these elements, in the same method. Most of those were relaxed by a learned potential and then loosely by DFT, which in a few left the potential's cell as it was.", "The states at the Fermi level are averaged over about 0.1 eV.", "The formation energy is relative to fcc Sr (ferromagnetic in r²SCAN, unlike the real metal; the moments lower that metal by about 8 meV per Sr atom), hcp Zn and fcc Al."], "values": {"formation_energy_eV_per_atom": -0.242, "energy_above_hull_meV_per_atom": 46, "cohesive_energy_eV_per_atom": 2.53, "band_gap_eV": 0.0, "states_at_fermi_level_per_eV_per_atom": 0.64, "unenhanced_sommerfeld_coefficient_mJ_per_K2_per_mol_of_atoms": 1.51, "density_g_per_cm3": 3.82, "volume_Å3_per_atom": 26.11, "magnetic_order": "none", "dimensions_of_bonding": 3, "is_polar": false, "nearest_neighbours_Å": {"Zn–Al": 2.64, "Zn–Zn": 2.64, "Sr–Zn": 3.4}, "neighbours": {"Sr": "6 Zn (2 at 3.40, 2 at 3.41 and 2 at 3.42 Å) and 6 Al (4 at 3.41 and 2 at 3.42 Å)", "Zn": "1 Zn at 2.64 Å, 2 Al at 2.64 and 2.65 Å and 6 Sr (2 at 3.40, 2 at 3.41 and 2 at 3.42 Å)", "Al": "2 Zn at 2.64 and 2.65 Å, 1 Al at 2.66 Å and 6 Sr (4 at 3.41 and 2 at 3.42 Å)"}, "lowest_mixture_of_other_formulas": [{"formula": "Sr2Zn2Al", "space_group": "Immm", "share_of_atoms": 0.463, "formation_energy_eV_per_atom": -0.257, "structure_is_from": "Alexandria"}, {"formula": "SrZn2Al2", "space_group": "I4/mmm", "share_of_atoms": 0.37, "formation_energy_eV_per_atom": -0.329, "structure_is_by_analogy": true}, {"formula": "Sr4Al5", "space_group": "P6_3/mmc", "share_of_atoms": 0.167, "formation_energy_eV_per_atom": -0.282, "structure_is_by_analogy": true}], "energy_above_that_mixture_meV_per_atom": 46}, "structure": {"cell": {"a": 8.61, "b": 9.165, "c": 7.941}, "sites": [["Sr", "8e", 0.25, 0.1243, 0.25], ["Zn", "8f", 0, 0.1245, 0.5836], ["Al", "8f", 0, 0.1258, 0.9161]], "relaxed_in": "r²SCAN", "before_relaxation": {"source": "a calculated one from the Alexandria database", "space_group": "Cmce", "cell": {"a": 8.425, "b": 9.271, "c": 8.05}, "sites": [["Sr", "8e", 0.25, 0.1248, 0.25], ["Zn", "8f", 0, 0.1251, 0.5846], ["Al", "8f", 0, 0.1249, 0.9167]]}}, "notes_on_the_results": {"notes": ["Another structure of this formula, one from Alexandria in space group C2/m, lies 30 meV per atom below the crystal. That structure has a formation energy of −0.272 eV per atom and 24.4 Å³ per atom, and is listed with 6 atoms in its primitive cell. On its own mesh of k-points, that structure's gap is zero in r²SCAN.", "No lower state came from starting with parallel spins."]}, "run_times": {"relaxation_and_ground_state": ["The learned potential PET-MAD, first guess at the structure, which DFT may not use (12 atoms): 11 s on 4 vCPUs (AMD EPYC).", "r²SCAN single point, 4 runs (12 atoms): from 9 s (96 k-points, light settings) to 25 s (32 k-points, spin-polarised) on 4 vCPUs (Intel Xeon), summing to 69 s.", "r²SCAN single point (12 atoms, 300 k-points): 7 s on 16 vCPUs (Intel Xeon).", "r²SCAN relaxation, 2 runs (12 atoms): 17 s (300 k-points, 5 steps) and 18 s (128 k-points, 6 steps) on 16 vCPUs (Intel Xeon).", "r²SCAN single point with band energies (12 atoms, 150 k-points, bands at 139 k-points): 11 s on 16 vCPUs (Intel Xeon).", "Together these used 19 vCPU-minutes."]}}